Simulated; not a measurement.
{"material": "Re(0001) on ZrSiO₄(100) (zircon structure)", "family": "metal films on oxides and halides", "design": {"metal": "Re(0001)", "substrate": "ZrSiO4(100)"}, "interface": "Re(0001) on ZrSiO₄(100) (zircon structure)", "metal_structure": "hcp", "model": "A clean film on a clean face, at 0 K. It is strained to a common cell with at least six of its atoms to a layer, and never to a smaller one or a multiple of that, even where the two lattices match, so it usually meets the face at many different sites. The work of adhesion is the work to part them, or twice the metal's surface energy if that is less. The contact angle follows from it by the Young–Dupré equation.", "method": "r²SCAN+rVV10 with PAW at 450 eV, in the DFT code. The learned potential PET-MAD searched for the face's reconstruction and the film's placing, and DFT relaxed the lowest that it found, with the ceramic's lower half held and the film's outer layers rigid. There is no dipole correction. Each material's crystal and surface energy, and an insulator's band edges, were calculated once beforehand, and aren't among this design's timed runs.", "check_against_measurements": {"summary": "The work of adhesion was compared with published wetting, mostly read at second hand (Harding 1970, Ogino 1973, Li 1992, Gladkikh 2015, and others). Nearly all is of liquid drops, whose works were divided by 0.78, the median ratio of the liquids' measured tensions to the calculated surface energies. On 46 pairs, changes were 0.73 J/m² off, against 0.84 for predicting none, but changes of substrate alone were no better than predicting none, and Fe, Co and Ni on silica came out about 1 J/m² too low. So the least change is supported only for a change of metal. A single contact angle, fitted to all pairs, does better, at 0.60. Pairs that reacted in the laboratory were left out, though some are allowed here, such as Ti on MgO. The angle was not scored, and the height and the barrier are unchecked. Three pairs that were found later, on Y₂O₃ and BaTiO₃, were missed by 0.4 to 0.6 J/m², and leave those figures nearly as they are. Only 16 of the listed crystals were compared, so the rest are unchecked, as are films of Sb, Bi and compounds.", "properties": {"work of adhesion": {"bar": "missed, with an error in a change of 0.73 J/m² where at most 0.45 was allowed, and 73% of signs right where 80% were needed", "least_change_taken_as_resolved": "0.8 J/m²"}}, "failed": {"a work of adhesion's change between two substrates": "an error in a change of 0.68 J/m², against a bar of 0.45 and 0.60 for predicting no change"}}, "warnings": ["To fit the cell, the film is strained by over 7% in one direction, far more than a thick film would hold. The work to part is that strained film's, while the metal's surface energy, which sets the contact angle and caps the work of adhesion, is the unstrained one."], "work_of_adhesion_J_per_m2": 1.13, "work_to_part_J_per_m2": 1.13, "work_to_part_before_sides_relax_J_per_m2": 1.56, "work_to_part_by_PET_MAD_J_per_m2": 0.83, "given_back_as_sides_relax_J_per_m2": {"film": 0.11, "ceramic": 0.33}, "contact_angle_degrees": 130, "metal_surface_energy_J_per_m2": 3.21, "ceramic_surface_energy_mean_of_both_faces_J_per_m2": 1.28, "first_layer_above_highest_ceramic_atom_angstrom": 2.08, "first_layer_to_nearest_ceramic_atom": {"Re–O": {"least_angstrom": 2.11, "mean_angstrom": 2.8, "film_atoms": 12, "film_atoms_near_the_least": 4, "near_means_within_angstrom": 0.35}, "Re–Zr": {"least_angstrom": 3.21, "mean_angstrom": 3.71, "film_atoms": 12, "film_atoms_near_the_least": 3, "near_means_within_angstrom": 0.35}, "Re–Si": {"least_angstrom": 3.31, "mean_angstrom": 3.73, "film_atoms": 12, "film_atoms_near_the_least": 7, "near_means_within_angstrom": 0.35}}, "in_the_top_angstrom_of_a_cell_of_the_bare_face": "2 O", "area_angstrom2": 79.1, "film_principal_strains": [0.0867, -0.076], "angle_as_laid_between_film_shortest_in_plane_bond_and_face_shortest_repeat_degrees": 0.0, "k_mesh": [4, 2, 1], "electron_barrier_with_HSE06_edges_eV": 2.15, "ceramic_HSE06_gap_on_its_mesh_eV": 6.51, "barrier_range_over_the_middle_atoms_eV": 0.47, "barrier_definition": "The bulk's HSE06 conduction edge, lined up on the electrostatic potential at the slab's middle atoms, less the slab's r²SCAN+rVV10 Fermi level. The range is the span of those atoms' line-ups. That span is between single sites of a thin, relaxed slab, and isn't the mean's error. In 173 test designs the innermost atoms alone moved the mean by at most about 0.25 eV.", "bulk_HSE06_and_r2SCAN_edges_seconds_on_16_CPUs": 24, "structure_relaxed_by_PET_MAD": {"cell_angstrom": [[5.982, 0.0, 0.0], [0.0, 13.215, 0.0], [0.0, 0.0, 28.654]], "elements": ["O", "O", "O", "O", "Zr", "Zr", "Si", "Si", "O", "O", "O", "O", "Zr", "Zr", "Si", "Si", "O", "O", "O", "O", "O", "O", "O", "O", "O", "O", "O", "O", "Zr", "Zr", "Si", "Si", "O", "O", "O", "O", "Zr", "Zr", "Si", "Si", "O", "O", "O", "O", "O", "O", "O", "O", "O", "O", "O", "O", "Zr", "Zr", "Si", "Si", "O", "O", "O", "O", "Zr", "Zr", "Si", "Si", "O", "O", "O", "O", "O", "O", "O", "O", "Re", "Re", "Re", "Re", "Re", "Re", "Re", "Re", "Re", "Re", "Re", "Re", "Re", "Re", "Re", "Re", "Re", "Re", "Re", "Re", "Re", "Re", "Re", "Re", "Re", "Re", "Re", "Re", "Re", "Re", "Re", "Re", "Re", "Re", "Re", "Re", "Re", "Re", "Re", "Re", "Re", "Re", "Re", "Re", "Re", "Re", "Re", "Re"], "positions_angstrom": [[2.499, 1.65, 5.501], [2.499, 8.258, 5.501], [3.483, 4.954, 5.5], [3.483, 11.562, 5.5], [5.163, 4.954, 6.722], [5.163, 11.561, 6.722], [3.704, 1.65, 6.563], [3.704, 8.258, 6.563], [4.842, 2.841, 6.546], [4.842, 9.449, 6.546], [4.843, 0.46, 6.547], [4.843, 7.068, 6.547], [0.819, 1.65, 6.723], [0.819, 8.258, 6.723], [2.278, 4.953, 6.563], [2.278, 11.56, 6.563], [1.141, 6.144, 6.547], [1.141, 12.751, 6.547], [1.14, 3.763, 6.546], [1.14, 10.371, 6.546], [2.723, 1.651, 7.91], [2.723, 8.258, 7.91], [3.261, 4.954, 7.909], [3.261, 11.562, 7.909], [5.646, 4.955, 8.768], [5.646, 11.562, 8.768], [0.336, 1.653, 8.768], [0.336, 8.26, 8.768], [2.243, 1.652, 9.986], [2.243, 8.259, 9.986], [0.748, 4.956, 9.986], [0.748, 11.563, 9.986], [1.818, 6.174, 9.986], [1.818, 12.781, 9.986], [1.818, 3.737, 9.986], [1.818, 10.345, 9.986], [3.739, 4.956, 9.986], [3.739, 11.563, 9.986], [5.235, 1.652, 9.986], [5.235, 8.259, 9.986], [4.164, 2.87, 9.986], [4.164, 9.478, 9.986], [4.164, 0.434, 9.986], [4.164, 7.041, 9.986], [5.675, 4.958, 11.229], [5.66, 11.566, 11.229], [0.304, 1.651, 11.24], [0.305, 8.261, 11.236], [2.672, 1.65, 12.101], [2.669, 8.264, 12.098], [3.348, 4.954, 12.063], [3.289, 11.571, 12.081], [5.289, 4.96, 13.302], [5.162, 11.565, 13.319], [3.724, 1.695, 13.331], [3.718, 8.225, 13.328], [4.853, 2.87, 13.352], [4.764, 9.465, 13.377], [4.761, 0.448, 13.391], [4.846, 7.048, 13.345], [0.74, 1.671, 13.306], [0.733, 8.247, 13.289], [2.288, 4.962, 13.28], [2.168, 11.563, 13.254], [1.198, 6.167, 13.266], [1.113, 12.792, 13.287], [1.192, 3.762, 13.283], [1.108, 10.337, 13.259], [2.601, 1.832, 14.498], [2.595, 8.114, 14.502], [3.444, 4.962, 14.422], [3.221, 11.545, 14.47], [3.923, 4.964, 16.451], [6.995, 4.921, 16.567], [5.587, 7.116, 16.468], [4.108, 9.331, 16.659], [8.498, 7.219, 16.474], [7.025, 9.433, 16.591], [5.562, 11.51, 16.499], [4.112, 13.754, 16.635], [8.631, 11.564, 16.473], [6.958, 13.681, 16.606], [5.526, 15.957, 16.46], [8.517, 15.87, 16.468], [5.512, 4.41, 18.71], [8.547, 4.397, 18.716], [7.032, 6.588, 18.602], [5.569, 8.791, 18.734], [4.025, 6.588, 18.544], [8.515, 8.784, 18.742], [7.047, 11.022, 18.654], [5.534, 13.211, 18.771], [4.028, 11.007, 18.655], [8.53, 13.216, 18.746], [7.011, 15.429, 18.571], [4.041, 15.426, 18.612], [4.04, 4.979, 20.929], [7.031, 4.979, 20.929], [5.535, 7.181, 20.929], [4.04, 9.384, 20.929], [8.527, 7.181, 20.929], [7.031, 9.384, 20.929], [5.535, 11.586, 20.929], [4.04, 13.789, 20.929], [8.527, 11.586, 20.929], [7.031, 13.789, 20.929], [5.535, 15.991, 20.929], [8.527, 15.991, 20.929], [5.535, 4.245, 23.154], [8.527, 4.245, 23.154], [7.031, 6.447, 23.154], [5.535, 8.65, 23.154], [4.04, 6.447, 23.154], [8.527, 8.65, 23.154], [7.031, 10.852, 23.154], [5.535, 13.055, 23.154], [4.04, 10.852, 23.154], [8.527, 13.055, 23.154], [7.031, 15.257, 23.154], [4.04, 15.257, 23.154]]}, "structure_relaxed_by_DFT": {"cell_angstrom": [[5.982, 0.0, 0.0], [0.0, 13.215, 0.0], [0.0, 0.0, 28.654]], "elements": ["O", "O", "O", "O", "Zr", "Zr", "Si", "Si", "O", "O", "O", "O", "Zr", "Zr", "Si", "Si", "O", "O", "O", "O", "O", "O", "O", "O", "O", "O", "O", "O", "Zr", "Zr", "Si", "Si", "O", "O", "O", "O", "Zr", "Zr", "Si", "Si", "O", "O", "O", "O", "O", "O", "O", "O", "O", "O", "O", "O", "Zr", "Zr", "Si", "Si", "O", "O", "O", "O", "Zr", "Zr", "Si", "Si", "O", "O", "O", "O", "O", "O", "O", "O", "Re", "Re", "Re", "Re", "Re", "Re", "Re", "Re", "Re", "Re", "Re", "Re", "Re", "Re", "Re", "Re", "Re", "Re", "Re", "Re", "Re", "Re", "Re", "Re", "Re", "Re", "Re", "Re", "Re", "Re", "Re", "Re", "Re", "Re", "Re", "Re", "Re", "Re", "Re", "Re", "Re", "Re", "Re", "Re", "Re", "Re", "Re", "Re"], "positions_angstrom": [[2.499, 1.65, 5.501], [2.499, 8.258, 5.501], [3.483, 4.954, 5.5], [3.483, 11.562, 5.5], [5.163, 4.954, 6.722], [5.163, 11.561, 6.722], [3.704, 1.65, 6.563], [3.704, 8.258, 6.563], [4.842, 2.841, 6.546], [4.842, 9.449, 6.546], [4.843, 0.46, 6.547], [4.843, 7.068, 6.547], [0.819, 1.65, 6.723], [0.819, 8.258, 6.723], [2.278, 4.953, 6.563], [2.278, 11.56, 6.563], [1.141, 6.144, 6.547], [1.141, 12.751, 6.547], [1.14, 3.763, 6.546], [1.14, 10.371, 6.546], [2.723, 1.651, 7.91], [2.723, 8.258, 7.91], [3.261, 4.954, 7.909], [3.261, 11.562, 7.909], [5.646, 4.955, 8.768], [5.646, 11.562, 8.768], [0.336, 1.653, 8.768], [0.336, 8.26, 8.768], [2.243, 1.652, 9.986], [2.243, 8.259, 9.986], [0.748, 4.956, 9.986], [0.748, 11.563, 9.986], [1.818, 6.174, 9.986], [1.818, 12.781, 9.986], [1.818, 3.737, 9.986], [1.818, 10.345, 9.986], [3.739, 4.956, 9.986], [3.739, 11.563, 9.986], [5.235, 1.652, 9.986], [5.235, 8.259, 9.986], [4.164, 2.87, 9.986], [4.164, 9.478, 9.986], [4.164, 0.434, 9.986], [4.164, 7.041, 9.986], [5.658, 4.955, 11.202], [5.649, 11.565, 11.209], [0.32, 1.659, 11.212], [0.318, 8.258, 11.21], [2.668, 1.666, 12.076], [2.669, 8.271, 12.066], [3.324, 4.954, 12.041], [3.278, 11.572, 12.06], [5.261, 4.964, 13.271], [5.147, 11.58, 13.358], [3.718, 1.706, 13.317], [3.717, 8.232, 13.306], [4.856, 2.874, 13.303], [4.751, 9.476, 13.357], [4.751, 0.459, 13.356], [4.848, 7.057, 13.296], [0.746, 1.674, 13.289], [0.738, 8.259, 13.278], [2.275, 4.97, 13.278], [2.161, 11.574, 13.239], [1.176, 6.168, 13.245], [1.107, 12.809, 13.256], [1.174, 3.772, 13.294], [1.108, 10.339, 13.253], [2.587, 1.857, 14.477], [2.578, 8.082, 14.461], [3.451, 4.977, 14.405], [3.206, 11.582, 14.466], [4.007, 4.988, 16.459], [7.07, 4.981, 16.615], [5.603, 7.168, 16.482], [4.194, 9.4, 16.663], [8.575, 7.278, 16.481], [7.098, 9.428, 16.643], [5.649, 11.557, 16.528], [4.143, 13.772, 16.653], [8.656, 11.581, 16.506], [7.008, 13.736, 16.602], [5.549, 16.012, 16.54], [8.546, 15.911, 16.514], [5.571, 4.396, 18.704], [8.606, 4.388, 18.702], [7.101, 6.6, 18.604], [5.602, 8.78, 18.715], [4.076, 6.584, 18.564], [8.588, 8.772, 18.743], [7.108, 11.015, 18.697], [5.588, 13.18, 18.708], [4.073, 11.009, 18.684], [8.573, 13.192, 18.716], [7.092, 15.419, 18.625], [4.08, 15.406, 18.647], [4.096, 4.938, 20.901], [7.087, 4.938, 20.901], [5.591, 7.141, 20.901], [4.096, 9.343, 20.901], [8.582, 7.141, 20.901], [7.087, 9.343, 20.901], [5.591, 11.546, 20.901], [4.096, 13.748, 20.901], [8.582, 11.546, 20.901], [7.087, 13.748, 20.901], [5.591, 15.951, 20.901], [8.582, 15.951, 20.901], [5.591, 4.204, 23.126], [8.582, 4.204, 23.126], [7.087, 6.407, 23.126], [5.591, 8.609, 23.126], [4.096, 6.407, 23.126], [8.582, 8.609, 23.126], [7.087, 10.812, 23.126], [5.591, 13.014, 23.126], [4.096, 10.812, 23.126], [8.582, 13.014, 23.126], [7.087, 15.217, 23.126], [4.096, 15.217, 23.126]]}, "run_times": ["search of a film's placings with PET-MAD (120 atoms): 82 s on 16 vCPUs (Intel Xeon).", "r²SCAN+rVV10 relaxation of a slab, 5 runs (48 to 120 atoms): 28 to 337 s each on 16 vCPUs (AMD EPYC, Intel Xeon).", "r²SCAN+rVV10 levels of a slab (120 atoms): 92 s on 16 vCPUs (Intel Xeon)."]}